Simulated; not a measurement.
{"formula": "VMnB3", "space_group": "Cmcm", "property": "magnetocrystalline anisotropy and orbital moments", "method": {"name": "r²SCAN with spin–orbit coupling, in the projected form, by second variation, summed by tetrahedra", "program": "dft", "known_error": "On 20 ferromagnetic metals in our tests, given their measured structures and orders, it had the measured easy direction for 16 and the anisotropy constant within a factor of two for 10, but another order can reverse its sign. r²SCAN has no unique form for spins that can tilt. On 60 random magnets with small cells, in the DFT code but with smearing, older PAW data and coarser k-meshes, the spin–orbit part in its multicollinear form, which we trust less, differed from the projected form's by a median of 21%, and had the other sign for 6. In the projected form, second variation came within 10% of self-consistent runs for 56 of the 58 of those that had both."}, "notes": ["The anisotropy is for 0 K, and includes the dipolar energy. We haven't tested the orbital moments against measurements.", "An element's sites are numbered as they come in the structure.", "The remaining notes are on the crystal's structure and ground state.", "r²SCAN can give a metal moments that are too large, or that the real one lacks, and can choose the wrong order."], "values": {"anisotropy_constant_MJ_per_m3": 0.4, "anisotropy_energy_meV_per_magnetic_atom": 0.099, "easy_axis": "c", "hard_axis": "b", "direction_is_clear_of_the_k_point_error": true, "orbital_moments_μB": {"spins along c": {"V": -0.005, "Mn": 0.014}, "spins along a": {"V": -0.006, "Mn": 0.016}}}, "structure": {"cell": {"a": 3.019, "b": 17.916, "c": 2.963}, "sites": [["V", "4c", 0, 0.0718, 0.25], ["Mn", "4c", 0, 0.7954, 0.25], ["B", "4c", 0, 0.3793, 0.25], ["B", "4c", 0, 0.4757, 0.25], ["B", "4c", 0, 0.6736, 0.25]], "relaxed_in": "r²SCAN", "starting_structure": "a calculated one, made by putting other elements into a structure from the Materials Project or the Crystallography Open Database and relaxing it with the learned potential PET-OMat"}, "ground_state": {"method": "r²SCAN", "program": "dft", "energy_above_hull_meV_per_atom": 0, "magnetic_order": "antiferromagnetic"}, "notes_on_the_results": {"notes": ["In the calculated order, spins are parallel out to 6.73 Å, and opposed in all of the Mn–Mn pairs at 7.48 Å and in none at 7.73 Å. The real crystal's pattern can be another.", "Spin–orbit coupling is added to the collinear state by second variation. In r²SCAN the spin moments within atomic spheres are V ±0.17, Mn ±2.21, B3 ±0.07 μB.", "The easiest direction is c. Spins along a cost 0.099 meV per magnetic atom more, and along b, the hardest, 0.147. The barrier between the first two is K = 0.396 MJ/m³, to within about 0.006 from the k-points and how they are summed.", "In meV per magnetic atom, the energy along a less that along c is made of +0.103 from spin–orbit coupling in second variation with smearing, −0.002 from removing the smearing and −0.002 from the dipolar fields between the atoms (without a sample's shape). Half the change in each element's spin–orbit energy is V −0.008, Mn +0.110, B +0.000. That splits what two elements cause together equally between them, and would add up to the first part if second order were exact.", "Orbital moments are means over a site's atoms, projected on orthogonalised (Löwdin) atomic orbitals, in second variation, and positive where parallel to the atom's spin.", "The dipolar part is summed over the spin density of the run without spin–orbit coupling. It leaves out each atom's field on itself, taking an atom to be all the points that lie nearest to it. With touching spheres as the atoms, it would be +0.000 meV per magnetic atom, in place of −0.002.", "In its projected form, r²SCAN sees the spin density only along the direction that is being tested, so a tilt of the spins away from that direction has no exchange field.", "The finest k-mesh has 2,240 points. The directions' energies are summed on it by tetrahedra, which have no smearing but converge more slowly with the k-mesh. The density, the spin and orbital moments and the elements' shares have a Gaussian smearing of 0.1 eV. The PAW data and the cutoff, of 528 eV, are the defaults of the DFT code."]}, "run_times": {"this_property": ["r²SCAN single point (20 atoms, 280 k-points, spin-polarised): 41 s on 8 vCPUs (Intel Xeon).", "NumPy and SciPy, dipolar sum over the spin density: 13 s on 8 vCPUs (Intel Xeon).", "r²SCAN single point with force-theorem magnetic anisotropy, continued from the converged state (20 atoms, 280 k-points, 2,240-point k-mesh for the non-self-consistent bands, spin-polarised): 10 min on 8 vCPUs (Intel Xeon).", "Together these used 90 vCPU-minutes."]}}